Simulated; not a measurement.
{"formula": "Ca3Pt2Si4", "space_group": "C2/m", "property": "electric field gradients and quadrupole couplings", "method": {"name": "r²SCAN", "program": "dft", "known_error": "These runs use's own PAW data, which differ from the ground state's."}, "notes": ["The gradients are for atoms at rest. Vzz is the tensor's principal value of largest size. A coupling is the size of eQVzz/h, for the isotope's tabulated quadrupole moment Q (Stone, IAEA, INDC(NDS)-0833, 2021). A site's number counts its element's sites in the structure's order.", "Spin–orbit coupling is left out, which can move the gradients at and beside Pt. In our tests it moved some heavy elements' by next to nothing, and Bi's in Bi₂Se₃ by over half.", "We haven't compared a gradient at Pt with measurement, so the known error doesn't cover it."], "caution": "Some of these results are doubtful; see the notes after them.", "values": {"sites": {"Ca1": {"Vzz_1e21_V_per_m2": 2.1, "asymmetry": 0.67, "isotope": "43Ca", "quadrupole_coupling_size_MHz": 2.07, "highest_NQR_line_MHz": 0.423}, "Ca2": {"Vzz_1e21_V_per_m2": -1.52, "asymmetry": 0.27, "isotope": "43Ca", "quadrupole_coupling_size_MHz": 1.5, "highest_NQR_line_MHz": 0.318}, "Pt": {"Vzz_1e21_V_per_m2": -29.5, "asymmetry": 0.7, "Vzz_axis": "towards a neighbouring Si"}, "Si1": {"Vzz_1e21_V_per_m2": 2.01, "asymmetry": 0.71}, "Si2": {"Vzz_1e21_V_per_m2": -2.33, "asymmetry": 0.41}}}, "structure": {"cell": {"a": 11.471, "b": 3.909, "c": 8.521, "beta": 97.9}, "sites": [["Ca", "2a", 0, 0, 0], ["Ca", "4i", 0.3318, 0, 0.3361], ["Pt", "4i", 0.3901, 0, 0.7234], ["Si", "4i", 0.0516, 0, 0.3899], ["Si", "4i", 0.2804, 0, 0.9388]], "relaxed_in": "r²SCAN", "starting_structure": "a calculated one from the Alexandria database"}, "ground_state": {"method": "r²SCAN", "program": "dft", "energy_above_hull_meV_per_atom": 10, "magnetic_order": "none"}, "notes_on_the_results": {"notes": ["By Löwdin's projections in the DFT code, Pt's d orbitals hold 9.05 electrons, and dxy + dx²−y² − (dxz + dyz)/2 − dz² is +0.12, with z along the axis of Vzz. These counts move charge from anions to cations, so they compare only between sites with like neighbours, and to about 0.03 electron. A positive imbalance makes Vzz more positive, but uneven p orbitals, which aren't counted, often outweigh it.", "The gradient at Pt is what is left of large parts that cancel.", "At Ca1, Ca2, Si1 and Si2, a coarser mesh of k-points may change the gradient by up to a quarter, or by 0.04 × 10²¹ V/m² where it is small."]}, "run_times": {"this_property": ["r²SCAN single point with electric field gradients (9 atoms, 2,352 k-points): 64 s on 16 vCPUs (Intel Xeon).", "r²SCAN single point with electric field gradients on a coarser k-mesh as a check (9 atoms, 1,152 k-points): 2.5 min on 4 vCPUs (Intel Xeon).", "r²SCAN single point (9 atoms, 540 k-points): 12 s on 16 vCPUs (AMD EPYC).", "Together these used 30 vCPU-minutes."]}}